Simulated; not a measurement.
{"formula": "MgAg6Al2", "space_group": "P4_2/mnm", "property": "plasma frequency and Fermi velocity", "method": {"name": "r²SCAN", "program": "The DFT code and BoltzTraP2 26.3.1", "known_error": "In our tests on 28 metals, its plasma frequencies missed the measured ones by 13% in the median and were mostly too high, most of all in the magnets Fe and FeSn, at 1.7 and 2.6 times the measured."}, "notes": ["BoltzTraP2 interpolated the bands from 462 irreducible k-points. The sums over the Fermi surface are at 300 K, without spin–orbit coupling. The plasma frequency is Drude's, unscreened. All electrons are taken to have one mean free path λ, which isn't calculated. Correlations that make electrons heavier are left out."], "structure": {"cell": {"a": 8.4, "c": 4.287}, "sites": [["Mg", "2a", 0, 0, 0], ["Ag", "4f", 0.3531, 0.3531, 0], ["Ag", "8i", 0.0156, 0.3285, 0], ["Al", "4g", 0.3102, 0.6898, 0]], "relaxed_in": "r²SCAN", "starting_structure": "a calculated one from the Alexandria database"}, "values": {"plasma_frequency_eV": 6.77, "rms_fermi_velocity_1e5_m_per_s": 10.6, "resistivity_times_mean_free_path_1e-16_ohm_m2": 12.0, "lowest_plasma_frequency_eV": 6.62, "highest_plasma_frequency_eV": 7.06, "resistivity_times_mean_free_path_along_best_axis_1e-16_ohm_m2": 11.1, "resistivity_times_mean_free_path_along_worst_axis_1e-16_ohm_m2": 12.5}, "ground_state": {"method": "r²SCAN", "program": "dft", "energy_above_hull_meV_per_atom": 31, "magnetic_order": "none"}, "notes_on_the_results": {"notes": ["The plasma frequency is 6.62 eV in the ab plane and 7.06 along c, with a root mean square of 6.77. On their own k-mesh, these sums have 0.26 states per eV and atom at the Fermi level.", "The resistivity times λ is 12.5 × 10⁻¹⁶ Ω m² in the ab plane and 11.1 along c, with a harmonic mean of 12.0."]}, "run_times": {"this_property": ["r²SCAN single point with band energies, 7 runs (18 atoms, 160 k-points): from 13 s (bands at 90 k-points) to 65 s (bands at 320 k-points) on 16 vCPUs, summing to 4.0 min.", "BoltzTraP2, band interpolation and Boltzmann transport, 4 runs (18 atoms, 8 bands): from 13 s (90 irreducible k-points) to 15 s (462 irreducible k-points) on 4 vCPUs (Intel Xeon), summing to 55 s.", "Together these used 67 vCPU-minutes."]}}